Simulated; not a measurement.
{"formula": "SrTaO2N", "space_group": "Cc", "property": "dielectric response", "method": {"name": "r²SCAN perturbation theory, at 0 K", "program": "dft", "known_error": "In our tests against measurements, in r²SCAN, electronic permittivities over 5, in transition metals' compounds, were typically 16% too high (12 crystals), and static ones over 40 were from 6 to 130% too high, the largest worst (8, mostly measured at room temperature)."}, "notes": ["The indices and the reflectance, at normal incidence, hold well below the gap and above the vibrations, and the polarisability is by Clausius and Mossotti's relation. A single permittivity is a mean over directions, and the single index and the reflectance follow from the mean electronic permittivity. The principal indices are listed lowest first, and the birefringence is their spread.", "Tensors have x along a and y in the plane of a and b, and a Born tensor is that of the atom at its site's listed position, with a row for each direction of the field. An element's sites are numbered in the structure's order.", "The listed frequencies are harmonic, at Γ and transverse, with each degenerate set given once. Stability away from Γ wasn't calculated.", "The static permittivity is for a cell that keeps its shape, so it leaves out any part from a piezoelectric strain.", "The values leave out spin–orbit coupling.", "The remaining notes are on the crystal's structure and ground state.", "The gap in r²SCAN is typically 20 to 30% too narrow, by our tests."], "structure": {"cell": {"a": 9.792, "b": 5.763, "c": 5.744, "beta": 125.68}, "sites": [["Sr", "4a", 0, 0.2493, 0], ["Ta", "4a", 0.2479, 0.2666, 0.7511], ["O", "4a", 0.2151, 0.0046, 0.4352], ["O", "4a", 0.4929, 0.1993, 0.971], ["N", "4a", 0.267, 0.4959, 0.0048]], "relaxed_in": "r²SCAN", "starting_structure": "a calculated one from the Open Quantum Materials Database"}, "values": {"static_permittivity": 66.1, "electronic_permittivity": 6.08, "ionic_permittivity": 60.0, "refractive_index": 2.47, "principal_refractive_indices": [2.279, 2.468, 2.639], "birefringence": 0.359, "reflectance_below_the_gap": 0.179, "electronic_polarisability_Å3_per_formula_unit": 9.88, "static_permittivity_tensor": [[89.0, 0, -9.5], [0, 57.7, 0], [-9.5, 0, 51.5]], "electronic_permittivity_tensor": [[5.78, 0, -0.83], [0, 6.09, 0], [-0.83, 0, 6.37]], "born_charges_e": [{"site": "Sr", "mean": 2.49, "tensor": [[2.49, 0.04, 0.08], [0.11, 2.5, -0.02], [0.11, 0.07, 2.48]]}, {"site": "Ta", "mean": 7.58, "tensor": [[7.37, -0.06, -0.66], [0.5, 7.72, 0.14], [-0.73, -0.62, 7.66]]}, {"site": "O1", "mean": -3.05, "tensor": [[-2.37, 0.87, 0.57], [1.11, -4.14, -1.32], [0.53, -0.94, -2.64]]}, {"site": "O2", "mean": -3.13, "tensor": [[-4.27, 0.33, -1.67], [0.9, -2.05, 0.62], [-1.55, 0.22, -3.06]]}, {"site": "N", "mean": -3.9, "tensor": [[-3.22, 1.71, 1.67], [1.19, -4.03, -1.81], [1.64, -2.5, -4.44]]}], "infrared_active_frequencies_cm-1": [50, 62, 120, 129, 142, 142, 151, 157, 175, 195, 202, 220, 235, 242, 251, 268, 278, 310, 441, 444, 466, 525, 539, 589, 624, 712, 987], "permittivity_that_each_adds": [7.19, 15.5, 0.18, 1.3, 0.04, 0.55, 0.46, 0.07, 6.34, 9.22, 4.96, 5.15, 0.09, 2.2, 0.86, 2.35, 0.5, 0.38, 0.0, 0.11, 0.18, 0.11, 0.28, 0.54, 0.38, 0.94, 0.07], "other_optical_frequencies_cm-1": [], "highest_polar_longitudinal_frequency_cm-1": 1017}, "measured": ["Measured on SrTaO2N (alloy, I4/mcm): static permittivity 80 (film, capacitance)."], "ground_state": {"method": "r²SCAN", "program": "dft", "energy_above_hull_meV_per_atom": 0, "magnetic_order": "none"}, "notes_on_the_results": {"notes": ["Of the 60.0 that the ions add to the mean permittivity, 15.5 comes from the vibration at 62 cm⁻¹ (kinetic energy 61% O, 23% Sr and 14% N), 9.22 from that at 195 cm⁻¹ (39% O, 31% Ta and 30% N) and 7.19 from that at 50 cm⁻¹ (74% O and 18% N). The polar vibrations' mean frequency, weighted by what each adds and taken over inverse squares, is 87 cm⁻¹.", "The lowest optical vibration's kinetic energy is 74% O and 18% N, and the highest one's 72% N and 27% O.", "The remaining notes are on the crystal's structure and ground state.", "The crystal's relaxation began in space group P1 with 10 atoms in the primitive cell, and ended within 0.03 Å of the higher symmetry of space group Cc."]}, "run_times": {"this_property": ["r²SCAN DFPT Γ-point phonons, permittivity and Born charges with their ground state (10 atoms, 5×5×5 k-mesh, further k-points of its own for the field's response): 48 s on 16 vCPUs (AMD EPYC).", "r²SCAN DFPT Γ-point phonons with their ground state (10 atoms, 8×8×8 k-mesh): 60 s on 16 vCPUs (AMD EPYC).", "Together these used 29 vCPU-minutes."]}}